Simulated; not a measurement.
{"title": "Br₂ breaking its Br–Br bond, on bare β-Si₃N₄(0001)", "sort": "an etchant's dissociation", "process": "chemical etching, by neutral molecules or atoms in a vacuum, with no ions, light or solvent", "equation": "the surface + Br₂(g) → Br (on 1 N and 1 Si) + Br (on 1 Si)", "notation": "A star marks an atom that is bound to the rest of the solid, a dot a dangling bond, and (g) one molecule or atom in the gas.", "surface": "bare β-Si₃N₄(0001).", "molecules": ["Br₂, bromine"], "series": [{"series": "A molecule breaks one of its bonds on a bare surface (the surface: bare β-Si₃N₄(0001))", "what_changes": "the etchant", "here": "Br₂"}, {"series": "A molecule breaks one of its bonds on a bare surface (the etchant: Br₂)", "what_changes": "the surface and its site", "here": "bare β-Si₃N₄(0001)"}], "method": {"slab": "The slab was cut from the bulk crystal, with five atomic planes. Its lowest layers are held at the bulk's places, and their cut bonds are capped with H. Its top was annealed with the learned potential PET-MAD-S 1.6, and r²SCAN+rVV10 then chose among several forms. For this record DFT relaxed all but the 60 held atoms of the slab's 123 (Si₄₅N₆₀H₁₈), in a periodic cell of 13.16 by 13.16 Å at 120° (1.50 nm²) that is 22.5 Å high. The cell's sides and the held atoms' places were set beforehand, with our DFT code, another plane-wave PAW code.", "dft": "Plane-wave PAW DFT in VASP 6.6.1, with a cutoff of 500 eV, the Γ point alone, Gaussian smearing of 0.01 eV and a dipole correction. Each gas is one molecule in a box, at the same cutoff. The PAW datasets are VASP's Br_GW, H_GW, N_GW_new and Si, whose projectors are applied in real space on slabs. Structures were converged on r²SCAN+rVV10's own forces, to 0.03 eV/Å unless a doubt says otherwise, by our optimiser, in which a learned potential only chooses the next point. Each energy is then a single point from a fresh start, with its total moment held at a whole number. Where a closed shell on a slab had orbitals that polarise easily, or a narrow gap, a start with opposed moments was tried too, and a triplet if that won, if the gap was narrow or, in r²SCAN+rVV10, if one atom had filled and empty levels close together. A molecule with a small gap was tried at other total moments. Other methods began from r²SCAN+rVV10's moments, and on a slab kept an open shell's total. The lowest state is given, and that search can miss a lower one. The values in HSE06-D3(BJ), rev-vdW-DF2 and RPBE are such single points on r²SCAN+rVV10's structures, and not those methods' own minima or saddles. RPBE has no dispersion term, so can put a state that dispersion binds, as it does a large adsorbed molecule, far too high. Short launches in RPBE start each run, seed its spins, and print the charges of r²SCAN+rVV10's orbitals, which they then hold still. Their energies and forces, of which VASP can warn, aren't used. HSE06's exact exchange is on VASP's coarser grid (PRECFOCK = Fast), which by an estimate puts about 1% of such cases off by 0.02 to 0.05 eV, or over 10% of a small value.", "search": "Paths were searched with the potential PET-MAD (PET-MAD-S 1.6, learned from r²SCAN without spin), with D3(BJ) added. From 8 choices of reacting atoms it relaxed 112 poses with the bonds half made, tried to climb from 19 of them to saddles, and drove the bonds from 10 other starts, and found 10 paths, repeats included. 6 of the lowest paths were then tried in DFT. The record gives one that runs downhill from the gas if there is one, and otherwise the lowest, preferring those without side reactions. Each saddle has a negative curvature in DFT, and was followed down on both sides. A lower path, or another reaction altogether, may exist. Any barrier between the gas and the path's start wasn't searched for in DFT. Beside those counts, a second search from 40 new starts, with another learned potential, offered DFT no further path. The lowest product was sought from poses of the whole gas, and then by 208 relaxations in another learned potential, with the fragments set down at random sites or as in like cases' products. DFT relaxed 2 of the forms that those searches gave. The times that are listed leave out those searches' runs on the potentials.", "zero_point_terms": "They are harmonic, from the vibrations of 7 atoms at and around the reacting bonds, with all the others held. DFT's are from central differences of 0.03 Å, which soften the turning of an X–H, so that a free H₂'s or HF's reads up to about 200i cm⁻¹. "}, "known_errors": ["This sort of step hasn't been checked against measurements. Where 17 saddles from the same search were set against experiments, mostly for small molecules on silicon and metals, r²SCAN+rVV10's energy from the gas was off by 0.38 eV on average (70% of their mean size), and too low in 16. These checks, and any counts of repeated searches, are from calculations in our DFT code, another code. The quickest 26 of 28 steps that were searched afresh in both codes had the same sort of outcome, though in one a search found only a part of the path. Their r²SCAN+rVV10 barriers and other energies differed by a mean 0.018 eV (under 2%), and by at most 0.05 eV but for two reaction energies (0.13 and 0.28 eV), whose searches probably found different products. The other 2 weren't compared.", "In a random 44 steps with a whole barrier, a harder search from another seed moved that by a mean 0.04 eV (3%), and lowered no highest saddle by over 0.05 eV, but in two it found only a barrier 0.3 or 0.5 eV (5 or 48%) higher. Of eight with a partial or stray path, it lowered one by 1.05 eV (75% of those barriers' mean). Of 11 with no barrier, it gave a saddle in one. ", "Energies are electronic ones, extrapolated to no smearing, with no zero-point, thermal or entropy terms and no spin–orbit coupling. They hold for this slab and coverage, and the slab's size wasn't varied for this case.", "The usual search tries only some starts, at nearby pairs of sites, so for a dissociation it can miss a much easier route, such as an attack from another side or by a farther atom."], "doubts": ["This is the cleaved face, whose threefold Si and twofold N atoms have states in the gap. The crystal's own narrow channels run straight through the slab, to its held back.", "Some of these results are doubtful; see the notes after them."], "reacting_bonds": {"mechanism_searched": "One Br–Br bond parts. The halves were drawn towards open atoms of the surface, but are free to end anywhere, or to part further.", "site_and_mechanism": "with Br drawn to Si and Br to N", "bonds_to_break": ["Br124–Br125"], "pairs_that_the_search_drew_together": ["Si85–Br124", "N99–Br125"]}, "outcome": "One saddle was found on the path. The lowest product found is another form of Br (on 1 N and 1 Si) + Br (on 1 Si).", "values": [{"quantity": "barrier", "definition": "The energy of the saddle less that of the adsorbed complex. The path itself starts 0.20 eV above the latter, and no barrier between those two was calculated.", "eV": {"r²SCAN+rVV10": 0.57, "HSE06-D3(BJ)": 0.54, "rev-vdW-DF2": 0.55, "RPBE": 0.72}, "agreement": "The slab's 3 methods with dispersion span 0.03 eV, or 5% of r²SCAN+rVV10's value.", "zero_point_term_to_add_eV": {"r²SCAN+rVV10": -0.01}}, {"quantity": "saddle's energy from the gas", "definition": "The energy of the saddle less that of the reactants apart. It's negative where the saddle lies below the gas's level.", "eV": {"r²SCAN+rVV10": -0.91, "HSE06-D3(BJ)": -0.92, "rev-vdW-DF2": -0.91, "RPBE": -0.02}, "agreement": "The slab's 3 methods with dispersion agree on the sign, and span 0.01 eV, or 1% of r²SCAN+rVV10's value.", "zero_point_term_to_add_eV": {"r²SCAN+rVV10": 0.02}}, {"quantity": "reverse barrier", "definition": "The energy of the saddle less that of the path's end.", "eV": {"r²SCAN+rVV10": 0.93, "HSE06-D3(BJ)": 0.89, "rev-vdW-DF2": 0.81, "RPBE": 0.67}, "agreement": "The slab's 3 methods with dispersion span 0.12 eV, or 13% of r²SCAN+rVV10's value.", "zero_point_term_to_add_eV": {"r²SCAN+rVV10": -0.01}}, {"quantity": "adsorption energy", "definition": "The energy of the adsorbed complex less that of the reactants apart. It's negative where the gas binds, before it reacts. Only places near the reacting sites were searched.", "eV": {"r²SCAN+rVV10": -1.47, "HSE06-D3(BJ)": -1.47, "rev-vdW-DF2": -1.47, "RPBE": -0.74}, "agreement": "The slab's 3 methods with dispersion agree on the sign, and span 0.00 eV, or 0% of r²SCAN+rVV10's value. RPBE, without dispersion, has the same sign as r²SCAN+rVV10.", "zero_point_term_to_add_eV": {"r²SCAN+rVV10": 0.03}}, {"quantity": "reaction energy", "definition": "The energy of the path's end less that of the reactants apart. It's negative where the step releases energy. The product is the minimum in which this path ends, and may not be the lowest.", "eV": {"r²SCAN+rVV10": -1.84, "HSE06-D3(BJ)": -1.82, "rev-vdW-DF2": -1.72, "RPBE": -0.69}, "agreement": "The slab's 3 methods with dispersion agree on the sign, and span 0.12 eV, or 7% of r²SCAN+rVV10's value. RPBE, without dispersion, has the same sign as r²SCAN+rVV10.", "zero_point_term_to_add_eV": {"r²SCAN+rVV10": 0.03}}, {"quantity": "reaction energy to the lowest product found", "definition": "The energy of the same bond's splitting, to the lowest product of a separate search over sites and conformers, which a learned potential proposed and DFT relaxed. No path to that product was calculated. This case's series take this value. In it Br124 is bonded to Si85; Br125 is bonded to N99 and Si89.", "eV": {"r²SCAN+rVV10": -3.25, "HSE06-D3(BJ)": -3.42, "rev-vdW-DF2": -3.02, "RPBE": -2.06}, "agreement": "The slab's 3 methods with dispersion agree on the sign, and span 0.40 eV, or 12% of r²SCAN+rVV10's value. RPBE, without dispersion, has the same sign as r²SCAN+rVV10."}], "rate_constants": {"about": "log₁₀ of rates in s⁻¹ over one saddle at one site, by harmonic transition-state theory. Each takes its method's energies, and r²SCAN+rVV10's quantum vibrations of the atoms that the zero-point terms cover, with those under 50 cm⁻¹ raised to that. The spread is that of the methods with dispersion. It isn't the whole error, since tunnelling, other paths, anharmonic motion and the other atoms' entropy are left out. None is given where a barrier is too low for the theory, or from a molecule that the method binds by under 3kT. They haven't been checked against measurements, and aren't rates of growth or etching.", "tables": [{"of": "From the adsorbed complex over the saddle. The molecule can desorb instead, so this doesn't rank gases by how readily they react.", "rates": [{"celsius": 25, "log10_per_second": {"r²SCAN+rVV10": 3.0, "HSE06-D3(BJ)": 3.3, "rev-vdW-DF2": 3.2, "RPBE": 0.3}, "spread_in_decades": 0.3}, {"celsius": 250, "log10_per_second": {"r²SCAN+rVV10": 7.1, "HSE06-D3(BJ)": 7.3, "rev-vdW-DF2": 7.2, "RPBE": 5.6}, "spread_in_decades": 0.2}, {"celsius": 600, "log10_per_second": {"r²SCAN+rVV10": 9.2, "HSE06-D3(BJ)": 9.4, "rev-vdW-DF2": 9.3, "RPBE": 8.3}, "spread_in_decades": 0.2}]}, {"of": "Backwards from the path's end over the saddle. ", "rates": [{"celsius": 25, "log10_per_second": {"r²SCAN+rVV10": -3.1, "HSE06-D3(BJ)": -2.5, "rev-vdW-DF2": -1.1, "RPBE": 1.2}, "spread_in_decades": 2.0}, {"celsius": 250, "log10_per_second": {"r²SCAN+rVV10": 3.6, "HSE06-D3(BJ)": 3.9, "rev-vdW-DF2": 4.8, "RPBE": 6.1}, "spread_in_decades": 1.2}, {"celsius": 600, "log10_per_second": {"r²SCAN+rVV10": 7.2, "HSE06-D3(BJ)": 7.4, "rev-vdW-DF2": 7.9, "RPBE": 8.7}, "spread_in_decades": 0.7}]}]}, "notes": ["In the potential, 1 of the 10 paths that were found reached the product with no saddle."], "states": {"about": "All of these are r²SCAN+rVV10's, unless a key names another method. An atom's number is its place in the cell, and a bonded neighbour is any atom within about 1.3 times the sum of the covalent radii, which at a saddle can be a mere contact. Energies count from the surface before the step, with any arriving gas far away. An imaginary wavenumber is from DFT's curvature along a direction that the optimiser's model gave, so its size is roughly a lower limit. A slab's gap and edges are those of the whole thin slab at its k-points, surface states and underside included, so they aren't the material's own. Where a molecule has no bound empty level, its LUMO is a state of its box. The dipole is the whole cell's, and is positive where its positive end is on top. Bader's charges are from VASP's smooth valence density, in basins that critic2 found, and in tests lay up to 0.23 e from those of our DFT code (about 6% of Si's, and 10% of H's). ", "in_order": [{"state": "the surface before the step", "is": "a minimum", "bonded_neighbours_Å": {"Si85": "N99 1.60, N79 1.70, N94 1.74", "N99": "Si85 1.60, Si72 1.68"}, "bader_charges_e": {"Si85": 2.91, "N99": -2.15}, "gap_eV": {"r²SCAN+rVV10": 2.87, "HSE06-D3(BJ)": 3.77}, "band_edges_from_the_vacuum_eV": {"r²SCAN+rVV10": {"highest_filled": -6.21, "lowest_empty": -3.33}, "HSE06-D3(BJ)": {"highest_filled": -6.76, "lowest_empty": -2.99}}, "dipole_e_Å": -1.15}, {"state": "the arriving gas", "is": "a molecule of Br₂", "lengths_Å": {"Br124–Br125": 2.29}, "bonded_neighbours_Å": {"Br124": "Br125 2.29", "Br125": "Br124 2.29"}, "bader_charges_e": {"Br124": 0.0, "Br125": 0.0}, "homo_lumo_gap_eV": {"r²SCAN+rVV10": 2.64, "HSE06-D3(BJ)": 3.7}}, {"state": "the adsorbed complex", "is": "a minimum off the path, the lowest that was found with the gas whole, which may lie at another site", "energy_eV": -1.47, "lengths_Å": {"Br124–Br125": 2.42, "Br125–Si85": 2.46, "Br125–N103": 2.33}, "bonded_neighbours_Å": {"Si85": "N99 1.61, N79 1.73, N94 1.78, Br125 2.46", "N103": "Si93 1.62, Si67 1.72, Br125 2.33", "Br124": "Br125 2.42", "Br125": "N103 2.33, Br124 2.42, Si85 2.46"}, "bader_charges_e": {"Si85": 2.94, "N103": -2.01, "Br124": -0.17, "Br125": 0.01, "sum over the atoms from the gas": -0.16}, "gap_eV": {"r²SCAN+rVV10": 1.64, "HSE06-D3(BJ)": 2.53}, "dipole_e_Å": -1.15, "other_bonds_since_the_reactants": "Si85–Br125 and N103–Br125 formed"}, {"state": "the path's start", "is": "a minimum", "energy_eV": -1.27, "lengths_Å": {"Br124–Br125": 2.41, "Si85–Br124": 2.48, "N99–Br125": 3.97}}, {"state": "the saddle", "is": "a saddle", "energy_eV": -0.91, "lengths_Å": {"Br124–Br125": 2.37, "Si85–Br124": 2.45, "N99–Br125": 3.31}, "bonded_neighbours_Å": {"Si85": "N99 1.61, N79 1.73, N94 1.78, Br124 2.45", "N99": "Si85 1.61, Si72 1.66", "Br124": "Br125 2.37, Si85 2.45", "Br125": "Br124 2.37"}, "bader_charges_e": {"Si85": 2.94, "N99": -2.18, "Br124": -0.1, "Br125": 0.03, "sum over the atoms from the gas": -0.07}, "gap_eV": {"r²SCAN+rVV10": 0.38, "HSE06-D3(BJ)": 1.16}, "dipole_e_Å": -0.87}, {"state": "the path's end", "is": "a minimum", "energy_eV": -1.84, "lengths_Å": {"Br124–Br125": 3.22, "Si85–Br124": 2.25, "N99–Br125": 3.09}, "bonded_neighbours_Å": {"Si85": "N99 1.62, N79 1.77, N94 1.80, Br124 2.25", "N99": "Si85 1.62, Si72 1.64", "Br124": "Si85 2.25", "Br125": "N101 2.09, Si89 2.34"}, "bader_charges_e": {"Si85": 2.97, "N99": -2.19, "Br124": -0.62, "Br125": -0.01, "sum over the atoms from the gas": -0.64}, "gap_eV": {"r²SCAN+rVV10": 0.77, "HSE06-D3(BJ)": 1.63}, "dipole_e_Å": -1.11, "other_bonds_since_the_reactants": "Si89–Br125 and N101–Br125 formed"}]}, "structures": {"about": "Positions in Å of the reacting groups and the atoms that hold them, with the vacuum along +z. The minima and saddles are r²SCAN+rVV10's. The slab is periodic in its plane, so two bonded atoms may be printed a cell apart.", "the path's start": "Si72 -1.13 2.40 11.66; N79 2.03 1.42 11.55; Si85 1.41 2.24 12.94; Si89 -2.69 -0.03 12.80; N94 2.16 3.85 13.21; N99 -0.20 2.32 13.05; N101 -1.93 -1.42 13.04; Br124 3.02 1.36 14.62; Br125 1.41 0.39 16.13", "the saddle": "Si72 -1.16 2.43 11.63; N79 2.01 1.41 11.58; Si85 1.35 2.27 12.93; Si89 -2.71 -0.01 12.79; N94 2.19 3.80 13.25; N99 -0.25 2.41 13.02; N101 -1.97 -1.42 13.05; Br124 1.99 1.16 15.01; Br125 0.02 -0.16 15.09", "the path's end": "Si72 -1.14 2.46 11.63; N79 1.98 1.41 11.62; Si85 1.36 2.23 13.07; Si89 -2.75 0.10 12.84; N94 2.21 3.81 13.24; N99 -0.24 2.50 13.00; N101 -2.12 -1.49 13.00; Br124 1.85 1.22 15.02; Br125 -0.86 -0.29 14.16"}, "notes_on_the_results": {"doubts": ["Another proposed path, which might be lower, came to nothing in DFT. It reacted in another way first."]}, "run_times": ["search for the step's paths with the learned potential PET-MAD and D3(BJ) (125 atoms): 2,038 s on 16 vCPUs (AMD EPYC).", "starts for a second search with the learned potential PET-MAD and D3(BJ) (125 atoms): 540 s on 8 vCPUs (AMD EPYC).", "searches for saddles and their ends with a learned potential, and not DFT (125 atoms): 147 s on one shared H100.", "r²SCAN+rVV10 relaxation in VASP, with the learned potential PET-MAD choosing the steps (123 atoms): 461 s on 16 vCPUs (AMD EPYC).", "r²SCAN+rVV10 single point in VASP, after a rough start in RPBE, 10 runs (123 to 125 atoms): 219 to 3,752 s each on 32 vCPUs (AMD EPYC, Intel Xeon).", "r²SCAN+rVV10 relaxation of a molecule in VASP, with the learned potential PET-MAD choosing the steps (2 atoms): 223 s on 8 vCPUs (AMD EPYC).", "r²SCAN+rVV10 single point of a molecule in VASP, after a rough start in RPBE (2 atoms): 199 s on 8 vCPUs (AMD EPYC).", "r²SCAN+rVV10 search for saddles and their ends in VASP, with the learned potential PET-MAD choosing the steps (125 atoms): 18,409 s on 32 vCPUs (AMD EPYC).", "r²SCAN+rVV10 relaxation in VASP, with the learned potential PET-MAD choosing the steps, 6 runs (125 atoms): 233 to 1,488 s each on 32 vCPUs (AMD EPYC, Intel Xeon).", "rev-vdW-DF2 single point in VASP, after a rough start in RPBE, 5 runs (123 to 125 atoms): 168 to 713 s each on 16 vCPUs (AMD EPYC, Intel Xeon).", "RPBE single point in VASP, after a rough start in RPBE, 5 runs (123 to 125 atoms): 141 to 739 s each on 16 vCPUs (AMD EPYC, Intel Xeon).", "HSE06-D3(BJ) single point in VASP, after a rough start in RPBE, 5 runs (123 to 125 atoms): 372 to 593 s each on 32 vCPUs (AMD EPYC).", "rev-vdW-DF2 single point of a molecule in VASP, after a rough start in RPBE (2 atoms): 129 s on 8 vCPUs (Intel Xeon).", "RPBE single point of a molecule in VASP, after a rough start in RPBE (2 atoms): 41 s on 8 vCPUs (AMD EPYC).", "HSE06-D3(BJ) single point of a molecule in VASP, after a rough start in RPBE (2 atoms): 54 s on 8 vCPUs (Intel Xeon).", "r²SCAN+rVV10 force constants by finite differences in VASP, 4 runs (123 to 125 atoms): 1,475 to 3,052 s each on 32 vCPUs (AMD EPYC, Intel Xeon).", "r²SCAN+rVV10 force constants by finite differences in VASP (2 atoms): 281 s on 8 vCPUs (AMD EPYC)."]}